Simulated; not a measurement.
{"formula": "Nb3As2", "space_group": "P4/m", "property": "electric field gradients and quadrupole couplings", "method": {"name": "r²SCAN", "program": "dft", "known_error": "In our tests on 74 crystals, 83 quadrupole couplings of various elements lay typically 10% from the measured ones, and within 25% four times in five, though small ones can be far off."}, "notes": ["The gradients are for atoms at rest. Vzz is the tensor's principal value of largest size. A coupling is the size of eQVzz/h, for the isotope's tabulated quadrupole moment Q (Stone, IAEA, INDC(NDS)-0833, 2021). A site's number counts its element's sites in the structure's order."], "caution": "Some of these results are doubtful; see the notes after them.", "structure": {"cell": {"a": 9.953, "c": 3.483}, "sites": [["Nb", "1a", 0, 0, 0], ["Nb", "1d", 0.5, 0.5, 0.5], ["Nb", "2e", 0, 0.5, 0], ["Nb", "4j", 0.3237, 0.3531, 0], ["Nb", "4k", 0.1042, 0.7806, 0.5], ["As", "4j", 0.0872, 0.2544, 0], ["As", "4k", 0.2118, 0.5266, 0.5]], "relaxed_in": "r²SCAN", "starting_structure": "a guess, made by putting other elements into another crystal's structure, and relaxing or resizing it with learned potentials"}, "values": {"sites": {"Nb1": {"Vzz_1e21_V_per_m2": -5.61, "asymmetry": 0.0, "isotope": "93Nb", "quadrupole_coupling_size_MHz": 43.4, "highest_NQR_line_MHz": 7.24}, "Nb2": {"Vzz_1e21_V_per_m2": -12.0, "asymmetry": 0.0, "isotope": "93Nb", "quadrupole_coupling_size_MHz": 92.6, "highest_NQR_line_MHz": 15.4}, "Nb3": {"Vzz_1e21_V_per_m2": -8.2, "asymmetry": 0.84, "isotope": "93Nb", "quadrupole_coupling_size_MHz": 63.4, "highest_NQR_line_MHz": 9.94}, "Nb4": {"Vzz_1e21_V_per_m2": -9.61, "asymmetry": 0.6, "isotope": "93Nb", "quadrupole_coupling_size_MHz": 74.3, "highest_NQR_line_MHz": 12.0}, "Nb5": {"Vzz_1e21_V_per_m2": -4.05, "asymmetry": 0.36, "isotope": "93Nb", "quadrupole_coupling_size_MHz": 31.3, "highest_NQR_line_MHz": 5.17}, "As1": {"Vzz_1e21_V_per_m2": -2.59, "asymmetry": 0.07, "Vzz_axis": "at right angles to c (towards a neighbouring Nb)", "isotope": "75As", "quadrupole_coupling_size_MHz": 19.5, "highest_NQR_line_MHz": 9.75}, "As2": {"Vzz_1e21_V_per_m2": 3.98, "asymmetry": 0.27, "Vzz_axis": "at right angles to c (towards a neighbouring Nb)", "isotope": "75As", "quadrupole_coupling_size_MHz": 30.0, "highest_NQR_line_MHz": 15.2}}}, "ground_state": {"method": "r²SCAN", "program": "dft", "energy_above_hull_meV_per_atom": 27, "magnetic_order": "none"}, "notes_on_the_results": {"notes": ["By Löwdin's projections, As1's p orbital along the axis of Vzz holds 1.23 electrons, and the two across it 1.20 each on average; As2's p orbital along the axis of Vzz holds 1.21 electrons, and the two across it 1.23 each on average. These counts move charge from anions to cations, so they compare only between sites with like neighbours, and to about 0.03 electron. In our tests an imbalance of under 0.2 electron followed the gradient poorly.", "At Nb1, Nb2, Nb3, Nb4 and Nb5, a coarser mesh of k-points may change the gradient by up to a quarter, or by 0.04 × 10²¹ V/m² where it is small.", "Where the asymmetry is near 1, Vzz's sign and axis say little."]}, "run_times": {"this_property": ["r²SCAN single point with electric field gradients, 2 runs (20 atoms): 7 s (252 k-points) and 15 s (550 k-points) on 16 vCPUs (AMD EPYC).", "r²SCAN single point (20 atoms, 252 k-points): 13 s on 16 vCPUs (AMD EPYC).", "Together these used 9.3 vCPU-minutes."]}}